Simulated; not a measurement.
{"formula": "RbBa2AcF8", "space_group": "I-4m2", "property": "electric field gradients and quadrupole couplings", "method": {"name": "r²SCAN", "program": "dft", "known_error": "In our tests on 74 crystals, 83 quadrupole couplings of various elements lay typically 10% from the measured ones, and within 25% four times in five, though small ones can be far off."}, "notes": ["The gradients are for atoms at rest. Vzz is the tensor's principal value of largest size. A coupling is the size of eQVzz/h, for the isotope's tabulated quadrupole moment Q (Stone, IAEA, INDC(NDS)-0833, 2021). A site's number counts its element's sites in the structure's order.", "We haven't compared a gradient at Ac with measurement, so the known error doesn't cover it.", "The values leave out spin–orbit coupling.", "The remaining notes are on the crystal's structure and ground state.", "The gap of a halide in r²SCAN is typically 25 to 35% too narrow, by our tests."], "values": {"sites": {"Rb": {"Vzz_1e21_V_per_m2": -1.34, "asymmetry": 0.0, "Vzz_axis": "along c", "isotope": "87Rb", "quadrupole_coupling_size_MHz": 4.32, "highest_NQR_line_MHz": 2.16}, "Ba1": {"Vzz_1e21_V_per_m2": -7.4, "asymmetry": 0.0, "isotope": "137Ba", "quadrupole_coupling_size_MHz": 42.2, "highest_NQR_line_MHz": 21.1}, "Ba2": {"Vzz_1e21_V_per_m2": 6.43, "asymmetry": 0.0, "isotope": "137Ba", "quadrupole_coupling_size_MHz": 36.7, "highest_NQR_line_MHz": 18.4}, "Ac": {"Vzz_1e21_V_per_m2": 5.62, "asymmetry": 0.0}, "F": {"Vzz_1e21_V_per_m2": 1.2, "asymmetry": 0.74}}}, "structure": {"cell": {"a": 6.155, "c": 12.437}, "sites": [["Rb", "2a", 0, 0, 0], ["Ba", "2b", 0, 0, 0.5], ["Ba", "2c", 0, 0.5, 0.25], ["Ac", "2d", 0, 0.5, 0.75], ["F", "16j", 0.2299, 0.2511, 0.6347]], "relaxed_in": "r²SCAN", "starting_structure": "a calculated one from the Alexandria database"}, "ground_state": {"method": "r²SCAN", "program": "dft", "energy_above_hull_meV_per_atom": 11, "magnetic_order": "none"}, "run_times": {"this_property": ["r²SCAN single point with electric field gradients (12 atoms, 144 k-points): 29 s on 4 vCPUs (Intel Xeon)."]}}